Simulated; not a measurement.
{"subject": "a clean grain boundary", "material": "Mo (bcc)", "boundary": "Σ57 (558)[1-10] symmetric tilt boundary", "method": "Plane-wave PAW DFT in our DFT code, at 0 K, without vibrations or spin–orbit coupling. The cell is a periodic bicrystal of 88 atoms, with two equivalent boundaries about 13 Å apart. r²SCAN relaxed its atoms (to 0.01 eV/Å, from a shaken start in place of the program's test for saddles) and its third vector, with the other two held at r²SCAN's bulk lattice. The boundary's energy is the bicrystal's excess over the perfect crystal, on the same k-points in the plane. The work of separation is the energy to part one boundary into two faces in the same repeat, so it has no plastic work and no larger reconstruction. The faces are as the cut leaves them, and may keep part of the boundary. r²SCAN relaxed the faces on a coarser mesh, and their energy is on the bicrystal's. The values in PBEsol and RPBE are single points on r²SCAN's structures, scaled evenly to each method's own bulk volume. The bicrystal's mesh has 64 k-points, a Gaussian smearing of 0.15 eV is extrapolated to none, and the smooth cutoff's middle is 450 eV in r²SCAN, 450 eV in PBEsol and 450 eV in RPBE. The search for lower electronic states was on for these energies.", "search": "Potentials only proposed the structures. 1,133 trials, many with annealing, varied the grains' slide and the boundary's number of atoms, in repeats of up to 2 coincidence cells. Most ran on the learned potential NEP89, and the learned potential PET-MAD ranked the best. The first two searches, which were independent, ended on the same energy. r²SCAN relaxed 4 candidates, and this is the lowest that ended soundly, or the simplest within 0.003 J/m² plus 0.7% of it. The cut is the weakest that the potential found among 75 flat and wavy ones, with the two weakest compared in r²SCAN.", "lab_check": "This sort missed its lab check, of clean boundaries in metals. The median of three of our higher-energy boundaries stood for a polycrystal. The energies were measured hot, and ours are at 0 K. Works of separation are unchecked.", "our_tests": "These are of samples from all our crystals. Of 62 boundaries searched again, about three times as long and from other seeds, 4 fell by 3 to 5% in energy and no other by over 1%. In 30, grains 1.7 times as thick changed the energy by 1.3% on average (at most 6.5%), and the excess volume by 0.03 Å (10% of its mean). Relaxing 13 again, with no symmetry and the program's own tolerances and test for saddles, left 12 within 0.5%, while one grain of the other transformed. On six, VASP's r²SCAN was within 3% of our DFT code's in the work of separation, and in the energy within 4%, or 0.003 J/m² for a twin of 0.02.", "geometry": {"relation": "The upper grain is the lower one turned by 180° about the boundary's normal.", "disorientation_deg": 61.1, "lower_grain's_directions": {"x": "[1-10]", "y": "[44-5]"}, "r²SCAN_lattice_constants_A": [3.151, 3.151, 3.151], "in_series": ["symmetric tilt about [1-10], at 83.0° (the tilt angle, which is 0° on (001))"]}, "boundary_energy_J_m2": {"r²SCAN": 1.751, "PBEsol": 1.701, "RPBE": 1.562}, "work_of_separation_J_m2": {"r²SCAN": 4.72, "PBEsol": 5.02, "RPBE": 4.07}, "agreement": "The methods agree on the sign of the boundary's energy, and span 11% of r²SCAN's value. The methods agree on the sign of the work of separation, and span 20% of r²SCAN's value.", "r²SCAN_form": {"about": "A bond joins atoms within 3.8 Å. An atom is disturbed if its nearest shells, of twelve or more atoms, lie, as a root mean square, over a tenth of the shortest bond from their places in either grain. A hole's radius is the distance from its middle to the nearest nucleus. Counts are for one boundary.", "excess_volume_A3_per_A2": 0.15, "repeat_in_coincidence_cells": 1, "repeat's_area_A2": 53.0, "the_boundary's_plane_is": "no mirror or glide plane", "disturbed_atoms_per_nm2": 28.3, "net_bonds_missing_per_nm2": 7.5, "bonds_cut_in_separation_per_nm2": 60.4, "shortest_distances_A": {"bicrystal": {"Mo–Mo": 2.43}, "bulk": {"Mo–Mo": 2.73}}, "roomiest_hole's_radius_A": {"bicrystal": 2.09, "bulk": 1.76}}, "r²SCAN_sites": {"about": "The 12 most disturbed of the boundary's unlike sites, and then the bulk's.", "columns": ["element", "height_over_the_boundary_A", "in_each_repeat", "bonds", "shortest_bond_A", "mean_bond_A", "voronoi_volume_A3", "bader_charge_e"], "rows": [["Mo", 0.28, 1, 11, 2.43, 2.79, 15.4, -0.2], ["Mo", 0.98, 1, 14, 2.66, 3.04, 17.5, 0.02], ["Mo", -2.0, 1, 12, 2.43, 2.8, 14.8, -0.16], ["Mo", 0.5, 1, 14, 2.67, 3.0, 17.2, 0.0], ["Mo", 0.45, 1, 14, 2.64, 2.93, 16.0, 0.01], ["Mo", -1.1, 1, 14, 2.56, 3.04, 18.0, 0.05], ["Mo", 0.43, 1, 14, 2.64, 2.88, 15.3, 0.04], ["Mo", -0.79, 1, 14, 2.56, 2.93, 15.7, 0.01], ["Mo", 1.74, 1, 13, 2.56, 2.84, 15.0, -0.06], ["Mo", 1.81, 1, 14, 2.67, 2.91, 15.7, 0.01], ["Mo", 1.9, 1, 14, 2.69, 2.96, 16.4, 0.0], ["Mo", -2.82, 1, 13, 2.67, 2.95, 17.2, 0.04], ["Mo", "bulk", null, 14, 2.73, 2.91, 15.6, 0.0]]}, "r²SCAN_other_forms": [{"repeat_in_coincidence_cells": 2, "boundary_energy_J_m2": 1.83, "excess_volume_A3_per_A2": 0.18}, {"repeat_in_coincidence_cells": 2, "boundary_energy_J_m2": 1.857, "excess_volume_A3_per_A2": 0.18}], "r²SCAN_structure": {"about": "The relaxed bicrystal, in Cartesian Å. One boundary lies at z = 13.14, and the other at about 0.", "cell": [[4.456, 0.0, 0.0], [2.228, 11.894, 0.0], [0.0, 0.0, 26.274]], "atoms": ["Mo 3.34 0.36 0.28", "Mo 3.34 3.04 0.43", "Mo 3.34 5.68 0.45", "Mo 3.34 8.35 0.50", "Mo 3.34 10.99 0.98", "Mo 1.11 1.77 1.74", "Mo 1.11 4.46 1.81", "Mo 5.57 7.17 1.90", "Mo 5.57 9.85 2.10", "Mo 3.34 0.74 2.75", "Mo 3.34 3.50 3.04", "Mo 3.34 6.20 3.14", "Mo 3.34 8.88 3.35", "Mo 3.34 11.51 3.78", "Mo 1.11 2.42 4.21", "Mo 1.11 5.15 4.39", "Mo 5.57 7.84 4.58", "Mo 5.57 10.50 4.91", "Mo 3.34 1.36 5.32", "Mo 3.34 4.10 5.61", "Mo 3.34 6.80 5.81", "Mo 3.34 9.49 6.08", "Mo 1.11 0.32 6.47", "Mo 1.11 3.05 6.81", "Mo 1.11 5.74 7.03", "Mo 5.57 8.44 7.25", "Mo 5.57 11.20 7.61", "Mo 3.34 2.01 7.99", "Mo 3.34 4.68 8.28", "Mo 3.34 7.38 8.45", "Mo 3.34 10.13 8.69", "Mo 1.11 1.01 9.17", "Mo 1.11 3.66 9.48", "Mo 5.57 6.35 9.68", "Mo 5.57 9.06 9.83", "Mo 3.34 0.01 10.32", "Mo 3.34 2.65 10.79", "Mo 3.34 5.33 10.93", "Mo 3.34 8.00 11.04", "Mo 3.34 10.69 11.13", "Mo 1.11 1.81 12.04", "Mo 1.11 4.39 12.22", "Mo 5.57 7.05 12.27", "Mo 5.57 9.73 12.35", "Mo 3.34 11.54 13.41", "Mo 3.34 8.85 13.57", "Mo 3.34 6.21 13.59", "Mo 3.34 3.54 13.64", "Mo 3.34 0.90 14.12", "Mo 5.57 10.13 14.87", "Mo 5.57 7.43 14.95", "Mo 1.11 4.73 15.04", "Mo 1.11 2.04 15.24", "Mo 3.34 11.15 15.89", "Mo 3.34 8.39 16.17", "Mo 3.34 5.69 16.28", "Mo 3.34 3.01 16.48", "Mo 3.34 0.38 16.91", "Mo 5.57 9.47 17.35", "Mo 5.57 6.74 17.53", "Mo 1.11 4.05 17.71", "Mo 1.11 1.39 18.05", "Mo 3.34 10.54 18.46", "Mo 3.34 7.80 18.75", "Mo 3.34 5.10 18.94", "Mo 3.34 2.41 19.22", "Mo 5.57 11.57 19.60", "Mo 5.57 8.85 19.95", "Mo 5.57 6.15 20.17", "Mo 1.11 3.45 20.39", "Mo 1.11 0.70 20.74", "Mo 3.34 9.89 21.12", "Mo 3.34 7.22 21.42", "Mo 3.34 4.52 21.59", "Mo 3.34 1.77 21.82", "Mo 5.57 10.88 22.31", "Mo 5.57 8.23 22.62", "Mo 1.11 5.55 22.81", "Mo 1.11 2.84 22.97", "Mo 3.34 11.88 23.45", "Mo 3.34 9.24 23.93", "Mo 3.34 6.57 24.07", "Mo 3.34 3.89 24.18", "Mo 3.34 1.20 24.27", "Mo 5.57 10.09 25.18", "Mo 5.57 7.51 25.36", "Mo 1.11 4.85 25.40", "Mo 1.11 2.17 25.48"]}, "run_times": ["search for the boundary's low forms, on the learned potential NEP89 (in LAMMPS) and the learned potential PET-MAD, 2 runs: 324 to 452 s each on 16 vCPUs (AMD EPYC).", "r²SCAN relaxation of the bulk, in our DFT code (1 atoms): 12 s on 16 vCPUs (AMD EPYC).", "r²SCAN relaxation of one form of the boundary, with single points of it and of the perfect crystal, in our DFT code, 2 runs (84 to 88 atoms): 412 to 522 s each on 16 vCPUs (AMD EPYC).", "r²SCAN relaxation of one form of the boundary, with single points of it and of the perfect crystal, in our DFT code, 2 runs (170 to 174 atoms): 687 to 1,220 s each on 32 vCPUs (AMD EPYC).", "r²SCAN single points of the bicrystal and the perfect crystal, in our DFT code (88 atoms): 959 s on 16 vCPUs (AMD EPYC).", "search for the weakest cut, on the learned potential PET-MAD (88 atoms): 71 s on 16 vCPUs (AMD EPYC).", "r²SCAN relaxation and single point of the cleaved cell, in our DFT code, 2 runs (88 atoms): 1,390 to 2,267 s each on 32 vCPUs (AMD EPYC, Intel Xeon).", "PBEsol relaxation of the bulk, in our DFT code (1 atoms): 13 s on 16 vCPUs (AMD EPYC).", "PBEsol single points of the bicrystal and the perfect crystal, in our DFT code (88 atoms): 725 s on 16 vCPUs (AMD EPYC).", "PBEsol single point of the cleaved cell, in our DFT code (88 atoms): 350 s on 32 vCPUs (Intel Xeon).", "RPBE relaxation of the bulk, in our DFT code (1 atoms): 13 s on 16 vCPUs (AMD EPYC).", "RPBE single points of the bicrystal and the perfect crystal, in our DFT code (88 atoms): 705 s on 16 vCPUs (Intel Xeon).", "RPBE single point of the cleaved cell, in our DFT code (88 atoms): 638 s on 32 vCPUs (AMD EPYC).", "r²SCAN single points of the bicrystal and the perfect crystal, in our DFT code, 2 runs (170 to 174 atoms): 2,229 to 2,485 s each on 32 vCPUs (AMD EPYC, Intel Xeon)."]}